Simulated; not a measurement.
{"formula": "Rb2PbSnCl6", "space_group": "P2_1/c", "property": "band gap", "method": {"name": "HSE06, without phonons or spin–orbit coupling, but for the values that name the coupling", "program": "dft", "known_error": "In our tests on 56 compounds of Tl, Pb or Bi, HSE06 without spin–orbit coupling missed the measured gap by 0.5 eV on average, and was usually too wide."}, "notes": ["The change that spin–orbit coupling makes to the gap is from HSE06 made self-consistent with it.", "If this is a halide perovskite, its gap with the coupling is far too narrow: in our tests by 0.5 eV with germanium, and in static cubic cells by 1.1 to 2.1 with tin and 1.5 with lead."], "structure": {"cell": {"a": 7.365, "b": 7.983, "c": 13.099, "beta": 124.07}, "sites": [["Rb", "4e", 0.28, 0.0811, 0.7503], ["Pb", "2a", 0, 0, 0], ["Sn", "2d", 0.5, 0, 0.5], ["Cl", "4e", 0.1502, 0.0271, 0.2529], ["Cl", "4e", 0.2393, 0.6923, 0.0512], ["Cl", "4e", 0.3691, 0.1971, 0.0519]], "relaxed_in": "r²SCAN+rVV10", "starting_structure": "a calculated one from the Alexandria database"}, "values": {"band_gap_eV": 2.65, "gap_type": "direct", "valence_top_at": "Γ", "conduction_bottom_at": "Γ", "least_direct_gap_eV": 2.65, "band_gap_with_spin_orbit_eV": 1.96, "least_direct_gap_with_spin_orbit_eV": 1.96}, "ground_state": {"method": "r²SCAN+rVV10", "program": "dft", "energy_above_hull_meV_per_atom": 32, "band_gap_eV": 2.23, "band_gap_with_spin_orbit_eV": 1.56, "magnetic_order": "none"}, "run_times": {"this_property": ["HSE06 single point with band energies (20 atoms, 18 k-points, bands at 3 k-points): 33 s on 32 vCPUs (Intel Xeon).", "HSE06 single point (20 atoms, 8 k-points): 14 s on 16 vCPUs (AMD EPYC).", "HSE06+SOC single point (20 atoms, 8 k-points): 66 s on 16 vCPUs (AMD EPYC).", "Together these used 39 vCPU-minutes."]}}